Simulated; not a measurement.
{"formula": "NaWSbO6", "space_group": "Imma", "property": "spin–orbit splittings at the band edges", "method": {"name": "r²SCAN with spin–orbit coupling", "program": "dft", "known_error": "In our tests on 11 semiconductors with no atom heavier than tellurium, r²SCAN's split-off energies were typically 5% under the measured ones (in Carrier and Wei, arXiv:cond-mat/0403409), while its gaps are usually too narrow, and its spin splittings have had only one test against measurement (Sakano et al., arXiv:1205.3005)."}, "notes": ["The bands, and so the gap, were made self-consistent with spin–orbit coupling, with no atom moved.", "The crystal has an inversion, which with time reversal keeps every level twofold, so no band's spins are split.", "Coordinates of k are in the reciprocal axes of the conventional cell.", "The remaining notes are on the crystal's structure and ground state.", "In a wide-gap oxide of Ti, V, Nb, Ta, Mo or W, the gap in r²SCAN is typically 0 to 15% below the measured edge of absorption, by our tests.", "With spin–orbit coupling a gap in r²SCAN is usually too narrow, so it needn't be nearer the real one than the gap without."], "values": {"r²SCAN_gap_without_the_coupling_eV": 3.37, "r²SCAN_gap_with_the_coupling_eV": 3.27, "valence_top_at": "near k = (0, 0.69, 0)", "conduction_bottom_at": "zone-boundary point k = (0, 0, 1)", "valence_spin_splitting_meV": 0, "valence_spin_splitting_coefficient_α_eV_Å": 0, "conduction_spin_splitting_meV": 0, "conduction_spin_splitting_coefficient_α_eV_Å": 0}, "structure": {"cell": {"a": 7.185, "b": 7.312, "c": 10.272}, "sites": [["Na", "4a", 0, 0, 0], ["W", "4b", 0, 0, 0.5], ["Sb", "4c", 0.25, 0.25, 0.25], ["O", "4e", 0, 0.25, 0.1707], ["O", "4e", 0, 0.25, 0.5542], ["O", "16j", 0.1899, 0.0581, 0.3779]], "relaxed_in": "r²SCAN", "starting_structure": "a calculated one from the Materials Project"}, "ground_state": {"method": "r²SCAN", "program": "dft", "energy_above_hull_meV_per_atom": 22, "magnetic_order": "none"}, "notes_on_the_results": {"notes": ["Without the coupling, the conduction edge at Γ has three levels within 331 meV. With it, the second pair of levels there lies 228 meV higher than the first, and the third 527 meV higher. The closest fit to one threefold level has a split-off energy of 344 meV, with the reverse of the coupling's sign in p orbitals. That doesn't count as a value, since levels so far apart may be unrelated, and fit by chance.", "Without the coupling, the valence edge isn't a threefold level that lies clear of the other bands, so it gets no split-off energy."]}, "run_times": {"this_property": ["r²SCAN+SOC single point with band energies (18 atoms, 48 k-points, with a search for the band edges over many further k-points): 21 s on 16 vCPUs (Intel Xeon)."]}}